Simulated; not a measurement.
{"formula": "Cu3O2(AsF6)", "space_group": "C2/m", "property": "Bader charges", "method": {"name": "r²SCAN+U+rVV10 (U = 3 eV on Cu), with Bader's analysis of the density", "program": "our DFT code", "known_error": "In our tests on over 100 crystals, our DFT code's and VASP's mean charges of an element differed by 0.01 e in the median, and by about 0.3 e at most, in perchlorates, where our DFT code's match a calculation with all the electrons."}, "notes": ["Sites are numbered by element in the order of the structure's list, and are given only where an element's atoms differ by 0.05 e or more.", "A Bader charge is not an oxidation state: in a salt it's usually smaller, and in an alloy it also counts how the atoms share the space.", "Our own script averages the atoms' charges, and gives any maximum of the density on a bond between two like atoms of a non-metal or metalloid to those atoms.", "Electrons between the atoms, as in an electride, count as an atom's unless the density has a maximum there.", "The remaining notes are on the crystal's structure and ground state.", "r²SCAN+U+rVV10 can choose the wrong magnetic order, or give one to a crystal that really has none."], "caution": "The crystal's structure or ground state is in some doubt; see the notes after the results.", "values": {"mean_charges_e": {"Cu": 1.08, "As": 3.23, "O": -1.12, "F": -0.71}, "charges_of_unlike_sites_e": {"Cu1": 0.84, "Cu2": 1.2}, "mean_basin_volumes_Å3": {"Cu": 12.9, "As": 5.1, "O": 14.8, "F": 13.8}}, "structure": {"cell": {"a": 10.271, "b": 6.162, "c": 4.99, "beta": 90.27}, "sites": [["Cu", "2a", 0, 0, 0], ["Cu", "4e", 0.25, 0.25, 0], ["As", "2d", 0, 0.5, 0.5], ["O", "4i", 0.1691, 0, 0.9045], ["F", "4i", 0.4034, 0, 0.207], ["F", "8j", 0.099, 0.2997, 0.3636]], "relaxed_in": "r²SCAN+U+rVV10 (U = 3 eV on Cu)", "starting_structure": "a calculated one from the Alexandria database"}, "ground_state": {"method": "r²SCAN+U+rVV10", "program": "our DFT code", "energy_above_hull_meV_per_atom": 216, "magnetic_order": "ferromagnetic", "kind_of_order_is_decided_in_this_method": false}, "notes_on_the_results": {"notes": ["The remaining notes are on the crystal's structure and ground state.", "The crystal's strongest bonds, judged by their lengths, formed layers before its relaxation, and now form a three-dimensional network.", "The magnetic order is undecided, since the lowest states are too close to rank with confidence.", "The gap depends on the order: in r²SCAN+U+rVV10 and on the same k-points, another state, with opposed spins and no net moment, has a gap that is 0.12 eV wider.", "The crystal comes out as a metal with its U, which suits insulators: a U favours moments, and an order of charges or orbitals that would open a gap can be missed."]}, "run_times": {"this_property": ["Our DFT code, r²SCAN+U+rVV10 single point with Bader charges (12 atoms, 576 k-points, spin-polarised): 65 s on 16 vCPUs (AMD EPYC)."]}}